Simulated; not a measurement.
{"material": "amorphous Hf₆₁Al₂₆Zr₁₃ oxynitride with 42% N", "family": "amorphous high-κ oxides", "design": {"base": "Hf", "second": "Zr", "second_percent": 13, "third": "Al", "third_percent": 26, "fourth": null, "fourth_percent": 0, "nitrogen": 42}, "nominal_atomic_percent": {"Al": 10.21, "Hf": 23.96, "N": 25.5, "O": 35.21, "Zr": 5.11}, "method": "One cell of this glass, which learned potentials quenched from the melt and DFT then relaxed. One cell's values scatter about the glass's. Springs kept the hot anions from pairing. So fast a quench leaves more disorder than a real glass has, and the composition may really crystallise or unmix. VASP then calculated the cells in r²SCAN+rVV10 at one k-point, without spin. A cell counts as relaxed if no force is over 0.15 eV/Å. A learned potential proposes how the ions follow a strain or a field, and directions in which it slides are pinned. That can leave one cell's modulus a fifth too high. The moduli are Voigt's averages, an upper bound. Neighbours are counted within 1.32 times the cation's usual distance to its three nearest anions, and their means are over the cations. The mean bond length averages each kind of bond's median. The formation energy is from the elements' crystals and molecules, whose runs had their own cutoff and k-meshes, with no correction. The electrons' responses are plain r²SCAN's. The spectrum is of independent electrons on a finer mesh, with the empty bands raised by HSE06's shift. Tauc's line is fitted where α is 30,000 to 200,000 per cm, and no gap is given where it ends well below the cells' lowest transitions. The index is at 633 nm, from ε∞ in a finite field, with that spectrum's dispersion.", "check_against_measurements": {"summary": "Against measurements on dense films and bulk glasses of oxides and oxynitrides, this method's mean error, and its root-mean-square error in a change, were: density 1% low and 5% (45 cases); Young's modulus 18% low and 21% (29 cases); index 1% high and 3% (34 cases); dielectric constant κ 3% low and 37% (76 cases); Tauc gap 13% low and 23% (31 cases, and 1 with no value). Over amorphous materials of all sorts, they were 1% high and 2% for 50 bond lengths, and 1% high and 13% for 53 coordination numbers. No formation energy or thermal conductivity was compared.", "properties": {"density": {"bar": "met", "least_change_taken_as_resolved": "12%"}, "Young's modulus": {"bar": "missed, with an error in a change of 21% (23% among films), against a bar of 11% and 64% for predicting no change", "least_change_taken_as_resolved": "26%"}, "refractive index": {"bar": "missed, with an error in a change of 4.1% among films, against a bar of 3.5% and 19% for predicting no change", "least_change_taken_as_resolved": "7%"}, "dielectric constant κ": {"bar": "missed, with an error in a change of 37% (45% among films), against a bar of 15% and 90% for predicting no change", "least_change_taken_as_resolved": "57%"}, "Tauc gap": {"bar": "missed, with an error in a change of 23%, against a bar of 9% and 39% for predicting no change", "least_change_taken_as_resolved": "26%"}, "mean bond length": {"bar": "missed, with an error in a change of 2.7% among films, against a bar of 2% and 22% for predicting no change", "least_change_taken_as_resolved": "4%"}, "mean coordination number": {"bar": "missed, with an error in a change of 13% (15% among films), against a bar of 10% and 69% for predicting no change", "least_change_taken_as_resolved": "17%"}}}, "atoms_in_the_cell": {"Al": 10, "Hf": 25, "N": 26, "O": 36, "Zr": 5}, "density_g_per_cm3": 8.176, "youngs_modulus_gpa": 182.008, "mean_coordination": 5.625, "mean_bond_length_angstrom": 2.083, "formation_energy_ev_per_atom": -2.732, "static_dielectric_constant": 26.687, "refractive_index": 2.355, "tauc_gap_ev": 3.476, "bulk_modulus_gpa": 149.723, "shear_modulus_gpa": 70.144, "electronic_dielectric_constant": 5.245, "hse06_gap_between_levels_at_gamma_ev": 3.675, "failures": [], "structure_from_the_learned_potential": {"cubic_cell_side_angstrom": 10.762, "positions_angstrom": {"Al": [[6.883, 6.289, 8.016], [4.197, 6.763, 4.593], [7.558, 8.757, 6.007], [8.659, 3.105, 1.227], [7.653, 5.419, 5.396], [3.663, 2.482, 5.111], [9.715, 6.109, 9.114], [8.484, 8.658, 8.819], [4.767, 4.712, 6.452], [10.259, 5.817, 4.261]], "Hf": [[3.565, 6.97, 8.191], [5.473, 3.602, 3.157], [10.695, 5.118, 1.491], [8.97, 0.763, 7.147], [0.177, 8.21, 6.41], [2.209, 9.749, 8.671], [5.8, 9.707, 8.567], [0.367, 1.325, 10.292], [9.013, 3.381, 9.129], [7.216, 5.935, 2.527], [1.772, 8.122, 3.45], [2.175, 4.291, 3.537], [9.232, 8.352, 3.307], [7.895, 9.788, 0.918], [6.161, 4.584, 10.243], [5.854, 1.297, 0.38], [0.419, 8.293, 0.555], [0.72, 4.536, 6.58], [1.496, 4.695, 9.712], [3.729, 1.963, 8.584], [10.276, 0.579, 2.46], [4.475, 9.999, 5.602], [5.754, 8.675, 3.017], [6.227, 2.183, 6.623], [7.03, 0.722, 3.662]], "N": [[7.957, 5.301, 9.207], [5.821, 10.389, 1.916], [0.085, 4.238, 3.482], [3.908, 8.885, 9.489], [0.711, 6.424, 5.525], [0.166, 6.364, 10.518], [8.536, 10.309, 2.908], [10.193, 3.314, 0.156], [4.273, 3.054, 6.949], [2.029, 2.692, 9.752], [7.61, 7.959, 2.06], [10.543, 4.597, 8.395], [6.386, 9.694, 4.822], [1.106, 9.986, 10.256], [2.021, 4.573, 1.299], [2.333, 8.143, 1.411], [5.522, 5.014, 1.426], [3.884, 0.841, 0.085], [3.406, 2.748, 3.019], [7.227, 4.278, 3.946], [7.991, 1.474, 5.412], [5.2, 0.613, 7.503], [10.753, 6.947, 2.676], [7.836, 9.821, 7.521], [3.812, 8.591, 4.155], [6.736, 10.557, 10.163]], "O": [[0.096, 1.3, 4.212], [9.915, 1.508, 8.782], [2.275, 0.751, 7.745], [2.259, 5.234, 7.834], [3.09, 0.749, 5.212], [7.452, 2.949, 10.681], [8.608, 4.883, 1.529], [6.883, 7.859, 8.916], [2.911, 6.242, 3.389], [9.437, 0.567, 0.594], [5.407, 1.903, 4.683], [1.796, 8.041, 7.735], [10.735, 10.344, 7.023], [9.207, 8.686, 5.314], [8.91, 2.197, 2.714], [1.196, 1.357, 1.474], [6.542, 4.576, 6.602], [2.01, 3.286, 5.414], [5.272, 5.716, 8.631], [4.882, 7.827, 1.308], [8.581, 6.487, 4.106], [4.104, 6.338, 6.301], [0.198, 9.4, 2.419], [1.179, 9.357, 5.003], [4.531, 8.691, 7.069], [6.422, 2.133, 2.175], [10.524, 2.407, 6.393], [4.312, 4.464, 4.688], [9.37, 4.731, 5.716], [5.039, 2.988, 9.875], [7.713, 2.271, 7.965], [9.177, 8.739, 10.456], [7.29, 6.98, 6.392], [3.102, 6.093, 10.046], [9.678, 7.56, 8.054], [5.788, 6.704, 3.861]], "Zr": [[3.816, 9.529, 0.663], [1.143, 0.815, 5.846], [9.375, 2.914, 4.623], [2.797, 2.429, 1.056], [3.512, 6.311, 1.217]]}}, "structure_relaxed_by_dft": {"cubic_cell_side_angstrom": 10.757, "positions_angstrom": {"Al": [[6.891, 6.319, 8.041], [4.202, 6.686, 4.574], [7.551, 8.746, 6.007], [8.649, 3.09, 1.216], [7.652, 5.41, 5.4], [3.653, 2.458, 5.099], [9.712, 6.112, 9.119], [8.487, 8.662, 8.819], [4.751, 4.723, 6.48], [10.251, 5.831, 4.248]], "Hf": [[3.555, 6.96, 8.184], [5.487, 3.604, 3.172], [10.684, 5.097, 1.484], [8.965, 0.772, 7.149], [0.177, 8.214, 6.424], [2.192, 9.748, 8.655], [5.801, 9.723, 8.565], [0.394, 1.298, 10.278], [9.029, 3.368, 9.124], [7.236, 5.949, 2.511], [1.775, 8.118, 3.48], [2.166, 4.288, 3.547], [9.222, 8.367, 3.318], [7.892, 9.794, 0.909], [6.167, 4.581, 10.233], [5.854, 1.31, 0.37], [0.409, 8.275, 0.588], [0.699, 4.537, 6.572], [1.505, 4.693, 9.702], [3.724, 1.97, 8.563], [10.281, 0.591, 2.454], [4.471, 9.967, 5.602], [5.74, 8.66, 3.011], [6.245, 2.224, 6.595], [7.031, 0.721, 3.644]], "N": [[7.963, 5.306, 9.208], [5.842, 10.391, 1.916], [0.074, 4.236, 3.489], [3.885, 8.881, 9.486], [0.72, 6.444, 5.498], [0.174, 6.354, 10.52], [8.54, 10.31, 2.901], [10.196, 3.298, 0.162], [4.254, 3.045, 6.921], [2.036, 2.693, 9.758], [7.614, 7.957, 2.054], [10.54, 4.609, 8.387], [6.38, 9.681, 4.818], [1.107, 9.968, 10.263], [2.027, 4.568, 1.32], [2.332, 8.134, 1.428], [5.529, 5.004, 1.429], [3.884, 0.853, 0.083], [3.405, 2.737, 3.046], [7.264, 4.241, 3.955], [7.981, 1.458, 5.408], [5.185, 0.621, 7.489], [10.733, 6.947, 2.661], [7.837, 9.815, 7.513], [3.822, 8.553, 4.161], [6.749, 10.58, 10.141]], "O": [[0.078, 1.293, 4.217], [9.929, 1.513, 8.778], [2.231, 0.778, 7.765], [2.253, 5.225, 7.813], [3.09, 0.731, 5.213], [7.444, 2.95, 10.665], [8.6, 4.864, 1.523], [6.879, 7.877, 8.936], [2.895, 6.236, 3.373], [9.439, 0.561, 0.585], [5.412, 1.927, 4.667], [1.784, 8.026, 7.747], [10.725, 10.339, 7.031], [9.203, 8.672, 5.326], [8.896, 2.187, 2.703], [1.208, 1.348, 1.474], [6.532, 4.512, 6.572], [1.995, 3.252, 5.415], [5.275, 5.707, 8.582], [4.876, 7.836, 1.294], [8.563, 6.485, 4.102], [4.108, 6.355, 6.305], [0.211, 9.405, 2.458], [1.204, 9.366, 5.031], [4.544, 8.687, 7.085], [6.412, 2.14, 2.162], [10.488, 2.423, 6.394], [4.303, 4.53, 4.68], [9.373, 4.753, 5.72], [5.031, 3.001, 9.852], [7.718, 2.276, 7.954], [9.179, 8.736, 10.458], [7.27, 6.96, 6.399], [3.118, 6.074, 10.038], [9.672, 7.559, 8.054], [5.794, 6.679, 3.828]], "Zr": [[3.793, 9.518, 0.653], [1.141, 0.829, 5.838], [9.338, 2.936, 4.606], [2.805, 2.44, 1.069], [3.504, 6.305, 1.224]]}}, "run_times": ["melt and quench on the learned potential PET-MAD-S 1.6 (with VASP's single points, to correct its pressure), 6 runs (99 to 104 atoms): 2,869 to 5,168 s each on 4 vCPUs (Intel Xeon).", "r²SCAN+rVV10 relaxation in VASP, 6 runs (99 to 104 atoms): 240 to 1,035 s each on 16 vCPUs (AMD EPYC, Intel Xeon).", "r²SCAN response to a field in VASP, 4 runs (99 to 102 atoms): 1,074 to 2,047 s each on 16 vCPUs (AMD EPYC, Intel Xeon).", "r²SCAN+rVV10 force constants in VASP, 4 runs (99 to 102 atoms): 577 to 758 s each on 16 vCPUs (AMD EPYC, Intel Xeon).", "r²SCAN+rVV10 elastic constants in VASP, 6 runs (99 to 104 atoms): 926 to 1,585 s each on 16 vCPUs (AMD EPYC, Intel Xeon).", "HSE06 levels in VASP, 4 runs (99 to 102 atoms): 125 to 273 s each on 16 vCPUs (AMD EPYC, Intel Xeon).", "r²SCAN optical spectrum in VASP, 4 runs (99 to 102 atoms): 616 to 811 s each on 16 vCPUs (AMD EPYC, Intel Xeon)."]}